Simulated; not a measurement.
{"series": "Binding of L, with a charge of 0, to give Sn(II) with 1 × L, at a net charge of +2", "what_changes": "the ligand L", "about": "These values are gathered from the members' own records, and the series may have further members that aren't given here. A pair of members is compared in the methods that have both. The methods disagree on it if two put it in opposite orders, each by more than any stated margin, and it's otherwise too close to tell if one is within that margin. Signs are counted likewise. A percentage is null where the mean size is within the margin. Agreement between methods doesn't show that they're right.", "quantities": [{"quantity": "log₁₀ K of binding, with 12 outer waters", "methods_and_checks": ["Single points in def2-TZVPD and SMD water, with any CCSD(T) in a local approximation (DLPNO) and near its basis limit, on B3LYP-D4's structures and vibrations of the lowest forms that a learned potential proposed, at 25 °C. Any CCSD(T) has ωB97M-V's outer waters. All methods share their arrangements, which scatter by about 6 kJ/mol a solute, so small differences between members may be chance. Against 553 binding constants that were measured, or follow from measured constants, ωB97M-V's values with 12 outer waters were 2.5 powers of ten off on average (50% of their mean size), with a mean error of +1.8. The other methods' average misses were: PBE0-D3(BJ) 3.3, r²SCAN-D4 2.9, CCSD(T) 2.5 (on 131). Between like-charged cases that differ only in the ion or the ligand, the 2741 changes were off by 67% of their measured mean size, and 92% of the 1754 of a power of ten or more had the right sign. Within one oxidation state, the 2708 changes were off by 67% of their measured mean size, and 92% of the 1736 of a power of ten or more had the right sign. The check of ωB97M-V, whose marks were 2 powers of ten, 50% and 85%, was missed."], "members": [{"member": "1,2,4-triazole, as C₂H₃N₃", "note": "[Sn(H₂O)₅]²⁺ + C₂H₃N₃ ⇌ [Sn(C₂H₃N₃)(H₂O)₃]²⁺ + 2 H₂O.", "ωB97M-V": 3.4, "PBE0-D3(BJ)": 2.5, "r²SCAN-D4": 2.6, "CCSD(T)": 4.7}, {"member": "ammonia, as NH₃", "note": "[Sn(H₂O)₅]²⁺ + NH₃ ⇌ [Sn(NH₃)(H₂O)₄]²⁺ + H₂O.", "ωB97M-V": 4.8, "PBE0-D3(BJ)": 5.2, "r²SCAN-D4": 4.5, "CCSD(T)": 5.2}, {"member": "benzotriazole, as C₆H₅N₃", "note": "[Sn(H₂O)₅]²⁺ + C₆H₅N₃ ⇌ [Sn(C₆H₅N₃)(H₂O)₃]²⁺ + 2 H₂O.", "ωB97M-V": 0.9, "PBE0-D3(BJ)": 1.4, "r²SCAN-D4": 1.2, "CCSD(T)": 2.2}, {"member": "ethanolamine, as C₂H₇NO", "note": "[Sn(H₂O)₅]²⁺ + C₂H₇NO ⇌ [Sn(C₂H₈NO)(OH)(H₂O)₂]²⁺ + 2 H₂O.", "ωB97M-V": 8.6, "PBE0-D3(BJ)": 8.5, "r²SCAN-D4": 8.1}, {"member": "ethylenediamine, as C₂H₈N₂", "note": "[Sn(H₂O)₅]²⁺ + C₂H₈N₂ ⇌ [Sn(C₂H₉N₂)(OH)(H₂O)₂]²⁺ + 2 H₂O. Its record lists a doubt.", "ωB97M-V": 11.2, "PBE0-D3(BJ)": 11.7, "r²SCAN-D4": 11.0}, {"member": "hydroxylamine, as NH₂OH", "note": "[Sn(H₂O)₅]²⁺ + NH₂OH ⇌ [Sn(NH₂OH)(H₂O)₄]²⁺ + H₂O.", "ωB97M-V": 2.6, "PBE0-D3(BJ)": 2.5, "r²SCAN-D4": 2.8, "CCSD(T)": 3.2}, {"member": "imidazole, as C₃H₄N₂", "note": "[Sn(H₂O)₅]²⁺ + C₃H₄N₂ ⇌ [Sn(C₃H₄N₂)(H₂O)₃]²⁺ + 2 H₂O.", "ωB97M-V": 1.9, "PBE0-D3(BJ)": 3.1, "r²SCAN-D4": 1.9, "CCSD(T)": 3.4}, {"member": "pyrazole, as C₃H₄N₂", "note": "[Sn(H₂O)₅]²⁺ + C₃H₄N₂ ⇌ [Sn(C₃H₄N₂)(H₂O)₃]²⁺ + 2 H₂O.", "ωB97M-V": 2.4, "PBE0-D3(BJ)": 2.5, "r²SCAN-D4": 2.8, "CCSD(T)": 3.7}], "agreement": {"margin": 0.5, "all methods": {"on_each_member's_sign": {"agree": 8, "disagree": 0}, "on_each_pair's_order": {"agree": 21, "disagree": 3, "too_close_to_tell": 4}}, "PBE0-D3(BJ) against ωB97M-V": {"on_each_member's_sign": {"agree": 8, "disagree": 0}, "on_each_pair's_order": {"agree": 22, "disagree": 2, "too_close_to_tell": 4}, "mean_difference": 0.2, "mean_absolute_difference_as_percent_of_the_mean_size": 10.6, "mean_absolute_difference_in_changes_between_members_as_percent_of_their_mean_size": 17.4}, "r²SCAN-D4 against ωB97M-V": {"on_each_member's_sign": {"agree": 8, "disagree": 0}, "on_each_pair's_order": {"agree": 24, "disagree": 0, "too_close_to_tell": 4}, "mean_difference": -0.112, "mean_absolute_difference_as_percent_of_the_mean_size": 7.5, "mean_absolute_difference_in_changes_between_members_as_percent_of_their_mean_size": 12.4}, "CCSD(T) against ωB97M-V": {"on_each_member's_sign": {"agree": 6, "disagree": 0}, "on_each_pair's_order": {"agree": 11, "disagree": 0, "too_close_to_tell": 4}, "mean_difference": 1.07, "mean_absolute_difference_as_percent_of_the_mean_size": 40.0, "mean_absolute_difference_in_changes_between_members_as_percent_of_their_mean_size": 31.4}}}, {"quantity": "log₁₀ K of binding, with no outer waters", "methods_and_checks": ["Single points in def2-TZVPD and SMD water, with any CCSD(T) in a local approximation (DLPNO) and near its basis limit, on B3LYP-D4's structures and vibrations of the lowest forms that a learned potential proposed, at 25 °C. Each species' form was chosen by ωB97M-V, allowing for outer waters, and so needn't be its lowest without them, or in another method. Against 553 binding constants that were measured, or follow from measured constants, ωB97M-V's values with no outer waters were 9.3 powers of ten off on average (185% of their mean size), with a mean error of +9.3. The other methods' average misses were: PBE0-D3(BJ) 10.0, r²SCAN-D4 10.1, LC-ωPBE-D3(BJ) 10.4, CCSD(T) 9.1 (on 188). Between like-charged cases that differ only in the ion or the ligand, the 2741 changes were off by 121% of their measured mean size, and 93% of the 1754 of a power of ten or more had the right sign. Within one oxidation state, the 2708 changes were off by 120% of their measured mean size, and 93% of the 1736 of a power of ten or more had the right sign. The check of ωB97M-V, whose marks were 2 powers of ten, 50% and 85%, was missed."], "members": [{"member": "1,2,4-triazole, as C₂H₃N₃", "note": "[Sn(H₂O)₅]²⁺ + C₂H₃N₃ ⇌ [Sn(C₂H₃N₃)(H₂O)₃]²⁺ + 2 H₂O.", "ωB97M-V": 1.2, "PBE0-D3(BJ)": 1.6, "r²SCAN-D4": 0.5, "LC-ωPBE-D3(BJ)": 3.0, "CCSD(T)": 2.5}, {"member": "ammonia, as NH₃", "note": "[Sn(H₂O)₅]²⁺ + NH₃ ⇌ [Sn(NH₃)(H₂O)₄]²⁺ + H₂O.", "ωB97M-V": 5.8, "PBE0-D3(BJ)": 6.6, "r²SCAN-D4": 6.1, "LC-ωPBE-D3(BJ)": 7.0, "CCSD(T)": 6.2}, {"member": "benzotriazole, as C₆H₅N₃", "note": "[Sn(H₂O)₅]²⁺ + C₆H₅N₃ ⇌ [Sn(C₆H₅N₃)(H₂O)₃]²⁺ + 2 H₂O.", "ωB97M-V": -0.6, "PBE0-D3(BJ)": 0.3, "r²SCAN-D4": -0.8, "LC-ωPBE-D3(BJ)": 1.4, "CCSD(T)": 0.7}, {"member": "ethanolamine, as C₂H₇NO", "note": "[Sn(H₂O)₅]²⁺ + C₂H₇NO ⇌ [Sn(C₂H₈NO)(OH)(H₂O)₃]²⁺ + H₂O.", "ωB97M-V": 7.3, "PBE0-D3(BJ)": 8.4, "r²SCAN-D4": 8.5, "LC-ωPBE-D3(BJ)": 8.9, "CCSD(T)": 8.6}, {"member": "ethylenediamine, as C₂H₈N₂", "note": "[Sn(H₂O)₅]²⁺ + C₂H₈N₂ ⇌ [Sn(C₂H₉N₂)(OH)(H₂O)₃]²⁺ + H₂O. Its record lists a doubt.", "ωB97M-V": 11.2, "PBE0-D3(BJ)": 13.0, "r²SCAN-D4": 12.7, "LC-ωPBE-D3(BJ)": 13.5, "CCSD(T)": 12.6}, {"member": "hydroxylamine, as NH₂OH", "note": "[Sn(H₂O)₅]²⁺ + NH₂OH ⇌ [Sn(NH₂OH)(H₂O)₄]²⁺ + H₂O.", "ωB97M-V": 4.4, "PBE0-D3(BJ)": 5.2, "r²SCAN-D4": 5.4, "LC-ωPBE-D3(BJ)": 5.4, "CCSD(T)": 5.0}, {"member": "imidazole, as C₃H₄N₂", "note": "[Sn(H₂O)₅]²⁺ + C₃H₄N₂ ⇌ [Sn(C₃H₄N₂)(H₂O)₃]²⁺ + 2 H₂O.", "ωB97M-V": 5.1, "PBE0-D3(BJ)": 5.6, "r²SCAN-D4": 4.6, "LC-ωPBE-D3(BJ)": 7.2, "CCSD(T)": 6.6}, {"member": "pyrazole, as C₃H₄N₂", "note": "[Sn(H₂O)₅]²⁺ + C₃H₄N₂ ⇌ [Sn(C₃H₄N₂)(H₂O)₃]²⁺ + 2 H₂O.", "ωB97M-V": 2.0, "PBE0-D3(BJ)": 2.5, "r²SCAN-D4": 1.5, "LC-ωPBE-D3(BJ)": 3.8, "CCSD(T)": 3.2}], "agreement": {"margin": 0.5, "all methods": {"on_each_member's_sign": {"agree": 6, "disagree": 1, "too_close_to_tell": 1}, "on_each_pair's_order": {"agree": 26, "disagree": 1, "too_close_to_tell": 1}}, "PBE0-D3(BJ) against ωB97M-V": {"on_each_member's_sign": {"agree": 7, "disagree": 0, "too_close_to_tell": 1}, "on_each_pair's_order": {"agree": 27, "disagree": 0, "too_close_to_tell": 1}, "mean_difference": 0.85, "mean_absolute_difference_as_percent_of_the_mean_size": 18.1, "mean_absolute_difference_in_changes_between_members_as_percent_of_their_mean_size": 11.2}, "r²SCAN-D4 against ωB97M-V": {"on_each_member's_sign": {"agree": 7, "disagree": 0, "too_close_to_tell": 1}, "on_each_pair's_order": {"agree": 27, "disagree": 1}, "mean_difference": 0.263, "mean_absolute_difference_as_percent_of_the_mean_size": 15.7, "mean_absolute_difference_in_changes_between_members_as_percent_of_their_mean_size": 23.1}, "LC-ωPBE-D3(BJ) against ωB97M-V": {"on_each_member's_sign": {"agree": 7, "disagree": 1}, "on_each_pair's_order": {"agree": 27, "disagree": 0, "too_close_to_tell": 1}, "mean_difference": 1.73, "mean_absolute_difference_as_percent_of_the_mean_size": 36.7, "mean_absolute_difference_in_changes_between_members_as_percent_of_their_mean_size": 11.8}, "CCSD(T) against ωB97M-V": {"on_each_member's_sign": {"agree": 7, "disagree": 1}, "on_each_pair's_order": {"agree": 27, "disagree": 0, "too_close_to_tell": 1}, "mean_difference": 1.12, "mean_absolute_difference_as_percent_of_the_mean_size": 23.9, "mean_absolute_difference_in_changes_between_members_as_percent_of_their_mean_size": 9.6}}}, {"quantity": "the product's shortest bond from the centre to that ligand, in Å", "methods_and_checks": ["B3LYP-D4 in C-PCM water, with no outer waters. Each species' form was chosen by ωB97M-V, allowing for outer waters, and so needn't be its lowest without them, or in another method."], "members": [{"member": "1,2,4-triazole, as C₂H₃N₃", "note": "In [Sn(C₂H₃N₃)(H₂O)₃]²⁺.", "B3LYP-D4": 2.292}, {"member": "ammonia, as NH₃", "note": "In [Sn(NH₃)(H₂O)₄]²⁺.", "B3LYP-D4": 2.301}, {"member": "benzotriazole, as C₆H₅N₃", "note": "In [Sn(C₆H₅N₃)(H₂O)₃]²⁺.", "B3LYP-D4": 2.32}, {"member": "ethanolamine, as C₂H₇NO", "note": "In [Sn(C₂H₈NO)(OH)(H₂O)₃]²⁺.", "B3LYP-D4": 2.444}, {"member": "ethylenediamine, as C₂H₈N₂", "note": "In [Sn(C₂H₉N₂)(OH)(H₂O)₃]²⁺.", "B3LYP-D4": 2.408}, {"member": "hydroxylamine, as NH₂OH", "note": "In [Sn(NH₂OH)(H₂O)₄]²⁺.", "B3LYP-D4": 2.171}, {"member": "imidazole, as C₃H₄N₂", "note": "In [Sn(C₃H₄N₂)(H₂O)₃]²⁺.", "B3LYP-D4": 2.252}, {"member": "pyrazole, as C₃H₄N₂", "note": "In [Sn(C₃H₄N₂)(H₂O)₃]²⁺.", "B3LYP-D4": 2.27}]}]}